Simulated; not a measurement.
{"formula": "KIr4O8", "space_group": "C2/m", "property": "magnetic moments under pressure", "method": {"name": "r²SCAN, from cells of slightly less and more volume with the shape and atoms relaxed, at 0 K", "program": "dft", "known_error": "In our tests of r²SCAN on three strongly magnetic metals, the net moment's fall with pressure was within 12% of the measured one in two of them, but three times too small in YFe₂, and in 29 crystals whose d ln m/d ln V was 1 or more, another meta-GGA found no magnetic order in half, and typically differed by a factor of two in the rest."}, "notes": ["The values leave out spin–orbit coupling.", "The remaining notes are on the crystal's structure and ground state.", "A real form can lie above another if it is made at high pressure or temperature. DFT can also misrank two forms, as r²SCAN puts rutile above anatase, and hcp Co above bcc.", "Without a U, r²SCAN can turn an insulating oxide or halide with moments into a metal.", "The magnetic orders were compared without spin–orbit coupling, which is strong on Ir, and can change which is lowest.", "r²SCAN can give a metal moments that are too large, or that the real one lacks, and can choose the wrong order."], "caution": "The crystal's structure or ground state is in some doubt; see the notes after the results.", "values": {"log_moment_slope_with_log_volume": null, "hydrostatic_bulk_modulus_GPa": null}, "structure": {"cell": {"a": 14.167, "b": 3.181, "c": 9.915, "beta": 133.33}, "sites": [["K", "2a", 0, 0, 0], ["Ir", "4i", 0.1632, 0, 0.8136], ["Ir", "4i", 0.3547, 0, 0.5223], ["O", "4i", 0.1462, 0, 0.6005], ["O", "4i", 0.1593, 0, 0.361], ["O", "4i", 0.2108, 0, 0.0595], ["O", "4i", 0.4539, 0, 0.2882]], "relaxed_in": "r²SCAN", "starting_structure": "a calculated one from the Materials Project"}, "ground_state": {"method": "r²SCAN", "program": "dft", "energy_above_hull_meV_per_atom": 40, "magnetic_order": "antiferromagnetic", "kind_of_order_is_decided_in_this_method": false}, "notes_on_the_results": {"notes": ["Under pressure the structure rearranges, with atoms moving by up to 0.14 Å, so the numbers that follow may be far off, and don't count as results. With 2% less and more volume (steps of 0.02 in ln V), and the shape and atoms relaxed, in the same magnetic order, the pressure changes by +1.88 and −3.28 GPa, which is a bulk modulus of 129 GPa. Each 1% of volume changes a by 0.94%, b by 0.19% and c by 1.43%, and the angles too. The integral of the spin density's size, which is 0.21 μB per atom, changes by −6.82% when squeezed and by +1.87% when stretched. Those make no single slope, as where the spin state changes. The squeezed side alone gives a d ln m/d ln V of 3.41 and the stretched side 0.93, and neither counts as a result.", "The remaining notes are on the crystal's structure and ground state.", "Another structure of this formula, a measured one (COD 4338122) in space group I4/m, lies 25 meV per atom below the crystal.", "The magnetic order is undecided, since the lowest states are too close to rank with confidence.", "Spin–orbit coupling takes the ground state's density of states at the Fermi level from 0.28 to 0.49 per eV per atom.", "Spin–orbit coupling takes the ground state's largest spin moment from 0.31 to 0.14 μB."]}, "run_times": {"this_property": ["r²SCAN relaxation in a fixed cell, 9 runs (26 atoms, 324 k-points, spin-polarised): from 73 s (3 steps) to 2.0 min (5 steps) on 16 vCPUs (AMD EPYC), summing to 15 min."]}}